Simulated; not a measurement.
{"formula": "NaLi2Rh3O6", "space_group": "C2/m", "property": "Bader charges", "method": {"name": "r²SCAN, with Bader's analysis of the density", "program": "our DFT code", "known_error": "In our tests on over 100 crystals, our DFT code's and VASP's mean charges of an element differed by 0.01 e in the median, and by about 0.3 e at most, in perchlorates, where our DFT code's match a calculation with all the electrons."}, "notes": ["A Bader charge is not an oxidation state: in a salt it's usually smaller, and in an alloy it also counts how the atoms share the space.", "Our own script averages the atoms' charges, and gives any maximum of the density on a bond between two like atoms of a non-metal or metalloid to those atoms.", "The remaining notes are on the crystal's structure and ground state.", "In our tests on compounds of Rh, Ir, Pd, Pt or Au with oxygen or a halogen, the gap in r²SCAN was typically 30 to 50% narrower than HSE06's, which may itself be too wide."], "structure": {"cell": {"a": 13.129, "b": 3.072, "c": 6.018, "beta": 101.44}, "sites": [["Na", "2a", 0, 0, 0], ["Li", "4i", 0.3308, 0, 0.6588], ["Rh", "2c", 0, 0, 0.5], ["Rh", "4i", 0.3333, 0, 0.1675], ["O", "4i", 0.1612, 0, 0.5976], ["O", "4i", 0.1758, 0, 0.0682], ["O", "4i", 0.4941, 0, 0.2744]], "relaxed_in": "r²SCAN", "starting_structure": "a calculated one from the Alexandria database"}, "values": {"mean_charges_e": {"Na": 0.87, "Li": 0.92, "Rh": 1.29, "O": -1.09}, "mean_basin_volumes_Å3": {"Na": 6.7, "Li": 3.3, "Rh": 12.0, "O": 11.6}}, "ground_state": {"method": "r²SCAN", "program": "our DFT code", "energy_above_hull_meV_per_atom": 15, "magnetic_order": "none"}, "run_times": {"this_property": ["Our DFT code, r²SCAN single point with Bader charges (12 atoms, 288 k-points): 29 s on 4 vCPUs (Intel Xeon)."]}}